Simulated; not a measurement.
{"formula": "Ru3Pt2", "space_group": "C2/m", "property": "electric field gradients and quadrupole couplings", "method": {"name": "r²SCAN", "program": "dft", "known_error": "These runs use's own PAW data, which differ from the ground state's."}, "notes": ["The gradients are for atoms at rest. Vzz is the tensor's principal value of largest size. A coupling is the size of eQVzz/h, for the isotope's tabulated quadrupole moment Q (Stone, IAEA, INDC(NDS)-0833, 2021). A site's number counts its element's sites in the structure's order.", "Spin–orbit coupling is left out, which can move the gradients at and beside Pt. In our tests it moved some heavy elements' by next to nothing, and Bi's in Bi₂Se₃ by over half.", "We haven't compared a gradient at Pt with measurement, so the known error doesn't cover it."], "caution": "Some of these results are doubtful; see the notes after them.", "values": {"sites": {"Ru1": {"Vzz_1e21_V_per_m2": -2.22, "asymmetry": 0.3, "isotope": "101Ru", "quadrupole_coupling_size_MHz": 24.7, "highest_NQR_line_MHz": 7.29}, "Ru2": {"Vzz_1e21_V_per_m2": 0.91, "asymmetry": 0.73, "isotope": "101Ru", "quadrupole_coupling_size_MHz": 10.1, "highest_NQR_line_MHz": 2.79}, "Pt": {"Vzz_1e21_V_per_m2": 0.71, "asymmetry": 0.36, "Vzz_axis": "at 40° to its shortest bond (to Ru)"}}}, "structure": {"cell": {"a": 8.597, "b": 3.828, "c": 6.077, "beta": 134.83}, "sites": [["Ru", "2a", 0, 0, 0], ["Ru", "4i", 0.3898, 0, 0.5893], ["Pt", "4i", 0.2046, 0, 0.8025]], "relaxed_in": "r²SCAN", "starting_structure": "a calculated one from the Alexandria database"}, "ground_state": {"method": "r²SCAN", "program": "dft", "energy_above_hull_meV_per_atom": 63, "magnetic_order": "none"}, "notes_on_the_results": {"notes": ["At Pt, a coarser mesh of k-points changes the gradient by 9%.", "By Löwdin's projections in the DFT code, Pt's d orbitals hold 8.81 electrons, and dxy + dx²−y² − (dxz + dyz)/2 − dz² is +0.01, with z along the axis of Vzz. These counts move charge from anions to cations, so they compare only between sites with like neighbours, and to about 0.03 electron. A positive imbalance makes Vzz more positive, but uneven p orbitals, which aren't counted, often outweigh it.", "The gradient at Pt is what is left of large parts that cancel.", "At Ru1 and Ru2, a coarser mesh of k-points may change the gradient by up to a quarter, or by 0.04 × 10²¹ V/m² where it is small."]}, "run_times": {"this_property": ["r²SCAN single point with electric field gradients (5 atoms, 5,625 k-points): 3.1 min on 4 vCPUs (Intel Xeon).", "r²SCAN single point with electric field gradients on a coarser k-mesh as a check (5 atoms, 2,592 k-points): 38 s on 4 vCPUs (Intel Xeon).", "r²SCAN single point (5 atoms, 1,215 k-points): 33 s on 4 vCPUs (AMD EPYC).", "Together these used 17 vCPU-minutes."]}}